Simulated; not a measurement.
{"subject": "A step of wet etching: the Si–Si bond of Si(SiH₃)₃–SiH₃, attacked in water by H₂O₂ with HCl, as an oxidant, with 3 further water molecules", "context": "The cluster is a free molecule that stands for one site of silicon, with no lattice to hold it. The etchant is met in the SC-2 clean. Clusters and etchants are crossed systematically, so this needn't be a workable etch, and one step's rate isn't a film's etch rate.", "cluster_smiles": "[SiH3][Si:1]([SiH3])([SiH3])[SiH3:2]", "etchant_smiles": "[OH:3][OH:4].Cl", "numbered_atoms": "1 is the centre, 2 leaves it, and 3 or an atom like it attacks, and parts from 4. Protons on N, O, S and halogens are free to move, so the names are of the starting forms.", "total_charge": 0, "method": {"search": "A learned potential (OrbMol-v2), with a correction for the solvent that we fitted to DFT, searched at random for the complexes, intermediates and saddles, with protons passing directly or by way of the other molecules. It kept only paths on which the named etchant breaks the named bond, though a water may bind the centre too, and which leave the cluster's other bonds whole. So an attack by another of the molecules, on another bond or on a capping group may be faster. Most of that search ran on a quicker network that we taught to copy the potential, which then refined the lowest. A further search sought only a 1,2-shift, in which the oxidant's O binds one end of the bond, and the other end moves on to it as the oxidant splits. All structures are closed shells, so no path by way of radicals, or of the solid's own electrons and holes, was searched.", "structures_and_vibrations": "B3LYP-D4 in PySCF, in a C-PCM continuum of water with SMD's radii (but at least 2 Å for metals), then converged the lowest candidates, followed each saddle downhill to both its ends by relaxations in short steps, and gave the vibrations, by differences of its forces. Its basis is def2-SVP on H to F, and def2-TZVP on heavier atoms without the main groups' f functions, with diffuse functions on N, chalcogens and halogens. Every structure, vibration and energy here is from DFT or beyond. ", "energies": "Final energies are single points by PySCF, in the def2-TZVPD basis with density fitting, in SMD's continuum of water at 25 °C, with SMD18's radii for Br and I and at least 2 Å for each metal. Elements past Kr have def2's scalar-relativistic core potentials, and there is no other relativity, no spin–orbit coupling and no counterpoise correction. The second continuum is C-PCM, with 1.2 times the van der Waals radii (1.32 Å for H, and at least 2.4 Å for metals) and no surface tensions. The values in a vacuum are on the same structures. There most ions with two or more negative charges don't bind their last electrons, which only the basis holds in. CCSD(T) is a composite estimate of its basis limit in a vacuum, with ωB97M-V's solvation energy added: Hartree–Fock in quadruple zeta, MP2's correlation extrapolated from triple and quadruple zeta (both by PySCF), and Psi4's DLPNO-CCSD(T) less its local MP2 in triple zeta, with its normal cut-offs, but for a tight one on pairs and looser ones on triples. The bases are jun-cc-pV(n+d)Z for H, B to F and Al to Cl, cc-pwCVnZ for the d block, and aug-cc-pwCVnZ less its highest diffuse shell for the heavier p block, with core potentials from Cu on. The d block's outer cores and the heavier p block's d shells are correlated, and other cores are frozen. On 14 small reactions of ours, the local approximation was 0.014 eV (0.6% of their mean size) from canonical CCSD(T) on average, and at most 0.04 eV (3%), and bound every complex a little too weakly.", "charges_and_bond_orders": "Charges, Wiberg's bond orders (both in intrinsic atomic orbitals) and frontier levels are ωB97M-V's in SMD. Atoms are numbered by their lines in that point's own structure, and angles are in degrees.", "free_energies": "A free energy adds to each method's energy the zero-point and thermal terms of a rigid rotor and harmonic oscillator, with Grimme's free-rotor entropy for soft modes, at 1 mol/L. Each state is the lowest arrangement that was found for it, with no symmetry number or entropy of conformers, so values are for one bond. Changes of conformer and of hydrogen bonds, the moves of protons away from an intermediate's centre or within the reactants' and products' complexes, and a metal's uptake of water are all taken to be fast.", "barriers_and_rates": "The barrier is the largest rise in free energy along the path, from the separate reactants, their complex, or any intermediate that is reached before that rise's top. B3LYP-D4, with estimated thermal terms, judges which minima off the path are so reached. But where such a minimum seemed deep enough to raise the barrier, and its way in lay within about 30 kJ/mol of that top, ωB97M-V at 25 °C settles it for all methods. Every method's barrier is along the path that is lowest by ωB97M-V, which needn't be its own lowest. Rates are Eyring's, with no tunnelling or recrossing. The continuum is that of pure water at 25 °C at every temperature, which is a rough stand-in for a hot or concentrated bath, and its own entropy is counted in the energy. Bringing molecules together costs a gas's entropy here, so a barrier from the separate reactants probably grows too fast with temperature, by roughly 15 kJ/mol in 100 K, and these rates give no reliable activation energy."}, "known_errors": "These calculations missed their check against measurements, in every method. On 31 measured rates of molecules in water, ωB97M-V's barriers are 13 kJ/mol (17%) off on average, which is over a hundredfold in rate. It orders 49 of 53 clearly different pairs of molecules' rates rightly, but its differences are about as far off as the measured ones are large. Against 19 etch rates of Si, Ge and their compounds, each taken as one site's barrier, it's 27 kJ/mol (30%) off, and orders only 16 of 21 clear pairs rightly, so it doesn't predict selectivities. Its 22 activation energies are 30 kJ/mol (51%) too low on average. No molecule tested an oxidation, fluoride's attack on Si, or any bond of Si or Ge but Si–O, and nothing tested HfO₂, ZrO₂, a low-k film or any III–V compound but AlN. For Si–Si and Si–H bonds, ωB97M-V's barriers are 4 kJ/mol (5%) off on average against five etch rates of silicon, in baths with no oxidant. In our oxidations by peroxides, ωB97M-V is on average 14 kJ/mol (about 12% of the barrier) above CCSD(T) at 100 highest saddles whose O–O is over 1.7 Å, by up to 49, but on average level with it at 292 shorter ones. So a barrier with a long O–O is probably too high, and its choice between two mechanisms with unlike O–O lengths is unreliable. The products' complex is the lowest oxidised form that was found, which may lie further steps beyond the last saddle. In our own tests, three new searches in place of the one, with an earlier and less thorough way of following them up, moved 102 barriers by 4 kJ/mol (6%) on average, 13 of them by over 10, and by at most 26. Converging and vibrating the structures again in a triple-zeta basis on every atom moved 21 smaller cases' barriers by 1.2 kJ/mol (1.4%) on average, and by at most 4. The forces leave out the grid's response. Adding it, on a finer grid, moved 34 structures' free energies by 0.3 kJ/mol on average (0.4% of a typical barrier), and by at most 3.", "separate_reactants": {"about": "The zero of every level is the cluster alone at 1 mol/L, and the etchant together with its waters at 1 mol/L, each in the continuum. That leaves out the coming together of Cl⁻, H₃O⁺ and H₂O₂ from a dilute bath, whose free energy is +42 kJ/mol by ωB97M-V at 1 mol/L, from three waters round each.", "cluster": {"centre": "Si2", "centre's_charge": -0.2, "centre's_neighbours": [{"atoms": "Si2–Si5", "group": "SiH₃, which leaves", "length_ang": 2.345, "bond_order": 0.99, "charge": 0.43}, {"atoms": "Si2–Si1", "group": "SiH₃", "length_ang": 2.344, "bond_order": 0.99, "charge": 0.43, "angle_from_the_leaving_atom": 109}, {"atoms": "Si2–Si3", "group": "SiH₃", "length_ang": 2.345, "bond_order": 0.99, "charge": 0.43, "angle_from_the_leaving_atom": 109}, {"atoms": "Si2–Si4", "group": "SiH₃", "length_ang": 2.344, "bond_order": 0.99, "charge": 0.43, "angle_from_the_leaving_atom": 109}], "highest_filled_eV": -9.749, "lowest_empty_eV": 0.969}, "etchant_with_its_waters": {"molecules": "H₂O₂ + Cl⁻ + H₃O⁺ + 2 H₂O", "highest_filled_eV": -9.955}}, "mechanism": "oxidation in one step", "lowest_path_found": [{"point": "the reactants' complex", "molecules": "Si₅H₁₂ + H₂O₂ + Cl⁻ + H₃O⁺ + 2 H₂O", "free_energy_at_25_C_kJ_per_mol": {"ωB97M-V": 25.1, "PBE0-D3(BJ)": 29.4, "r²SCAN-D4": 31.6, "LC-ωPBE-D3(BJ)": 26.8, "ωB97M-V in C-PCM": 34.0}, "energy_without_thermal_terms_by_ωB97M-V_kJ_per_mol": -28.2, "centre": "Si2", "centre's_charge": -0.19, "centre's_neighbours": [{"atoms": "Si2–Si5", "group": "SiH₃, which leaves", "length_ang": 2.349, "bond_order": 0.99, "charge": 0.43}, {"atoms": "Si2–Si1", "group": "SiH₃", "length_ang": 2.349, "bond_order": 0.99, "charge": 0.43, "angle_from_the_leaving_atom": 111}, {"atoms": "Si2–Si3", "group": "SiH₃", "length_ang": 2.346, "bond_order": 0.98, "charge": 0.41, "angle_from_the_leaving_atom": 107}, {"atoms": "Si2–Si4", "group": "SiH₃", "length_ang": 2.349, "bond_order": 0.99, "charge": 0.43, "angle_from_the_leaving_atom": 112}]}, {"point": "saddle 1", "what": "Between the two ends of its descents, Si2–O7 forms, Si5–O7 forms, Si2–Si5 breaks, O6–O7 breaks, H30 moves from O7 to O10 and H32 moves from O11 to O6.", "unstable_mode_per_cm": "435i", "that_mode_mostly_changes": ["O6–O7", "Si2–O7", "Si5–O7"], "free_energy_at_25_C_kJ_per_mol": {"ωB97M-V": 127.7, "PBE0-D3(BJ)": 120.5, "r²SCAN-D4": 96.2, "LC-ωPBE-D3(BJ)": 144.7, "ωB97M-V in C-PCM": 133.9}, "energy_without_thermal_terms_by_ωB97M-V_kJ_per_mol": 73.8, "centre": "Si2", "centre's_charge": -0.2, "centre's_neighbours": [{"atoms": "Si2–Si5", "group": "SiH₃(O), which leaves", "length_ang": 2.424, "bond_order": 0.8, "charge": 0.59}, {"atoms": "Si2–Si1", "group": "SiH₃", "length_ang": 2.342, "bond_order": 0.99, "charge": 0.41, "angle_from_the_leaving_atom": 108}, {"atoms": "Si2–Si3", "group": "SiH₃", "length_ang": 2.348, "bond_order": 0.98, "charge": 0.42, "angle_from_the_leaving_atom": 101}, {"atoms": "Si2–Si4", "group": "SiH₃", "length_ang": 2.341, "bond_order": 0.98, "charge": 0.41, "angle_from_the_leaving_atom": 122}, {"atoms": "Si2–O7", "group": "O(O)(Si)", "length_ang": 2.666, "bond_order": 0.12, "charge": -0.5, "hydrogen_bonds_accepted": 1, "angle_from_the_leaving_atom": 44}], "other_changing_bonds": [{"atoms": "Si5–O7", "length_ang": 1.932, "bond_order": 0.35}, {"atoms": "O6–O7", "length_ang": 1.585, "bond_order": 0.82}, {"atoms": "O6–H32", "length_ang": 1.071, "bond_order": 0.57}, {"atoms": "O7–H30", "length_ang": 1.566, "bond_order": 0.18}, {"atoms": "O10–H30", "length_ang": 1.03, "bond_order": 0.66}, {"atoms": "O11–H32", "length_ang": 1.416, "bond_order": 0.26}]}, {"point": "the products' complex", "molecules": "Si₅H₁₂O + H₃O⁺ + Cl⁻ + 3 H₂O", "free_energy_at_25_C_kJ_per_mol": {"ωB97M-V": -448.4, "PBE0-D3(BJ)": -420.4, "r²SCAN-D4": -431.5, "LC-ωPBE-D3(BJ)": -439.3, "ωB97M-V in C-PCM": -450.1}, "energy_without_thermal_terms_by_ωB97M-V_kJ_per_mol": -506.6, "centre": "Si2", "centre's_charge": 0.48, "centre's_neighbours": [{"atoms": "Si2–Si5", "group": "SiH₃(O), which leaves", "length_ang": 3.106, "bond_order": 0, "charge": 1.0}, {"atoms": "Si2–Si1", "group": "SiH₃", "length_ang": 2.352, "bond_order": 0.96, "charge": 0.37}, {"atoms": "Si2–Si3", "group": "SiH₃", "length_ang": 2.352, "bond_order": 0.96, "charge": 0.37}, {"atoms": "Si2–Si4", "group": "SiH₃", "length_ang": 2.357, "bond_order": 0.96, "charge": 0.38}, {"atoms": "Si2–O7", "group": "O(Si)", "length_ang": 1.68, "bond_order": 0.7, "charge": -0.98, "hydrogen_bonds_accepted": 1}]}], "barrier": {"at_25_C_kJ_per_mol": {"ωB97M-V": 127.7, "PBE0-D3(BJ)": 120.5, "r²SCAN-D4": 96.2, "LC-ωPBE-D3(BJ)": 144.7, "ωB97M-V in C-PCM": 133.9}, "range_over_the_methods_kJ_per_mol": 48.5, "that_range_as_percent_of_ωB97M-V's_barrier": 38, "by_ωB97M-V_it_runs": "from the separate reactants to saddle 1", "its_parts_by_ωB97M-V_kJ_per_mol": {"energy_in_a_vacuum": 118.8, "the_continuum": -45.0, "zero_point_energy": -1.6, "thermal_enthalpy": -0.5, "minus_T_times_entropy": 56.1}, "the_same_rise_by_the_structures'_B3LYP-D4_kJ_per_mol": 124.8}, "rates": [{"celsius": 25, "barrier_by_ωB97M-V_kJ_per_mol": 127.7, "log10_of_the_rate_per_second_with_1_mol_per_L_of_etchant_with_its_parts_together": {"ωB97M-V": -9.6, "PBE0-D3(BJ)": -8.3, "r²SCAN-D4": -4.1, "LC-ωPBE-D3(BJ)": -12.6, "ωB97M-V in C-PCM": -10.7}}, {"celsius": 80, "barrier_by_ωB97M-V_kJ_per_mol": 138.3, "log10_of_the_rate_per_second_with_1_mol_per_L_of_etchant_with_its_parts_together": {"ωB97M-V": -7.6, "PBE0-D3(BJ)": -6.5, "r²SCAN-D4": -2.9, "LC-ωPBE-D3(BJ)": -10.1, "ωB97M-V in C-PCM": -8.5}}], "rival_saddles": [{"between_the_same_states_as": "saddle 1", "point": "saddle 2", "what": "Between the two ends of its descents, Si2–O6 forms, Si5–O6 forms, Si2–Si5 breaks, O6–O7 breaks and H24 moves from O6 to O10.", "unstable_mode_per_cm": "591i", "that_mode_mostly_changes": ["O6–O7", "Si5–O6", "Si2–O6"], "free_energy_at_25_C_kJ_per_mol": {"ωB97M-V": 138.9, "PBE0-D3(BJ)": 123.3, "r²SCAN-D4": 87.8, "LC-ωPBE-D3(BJ)": 162.3, "ωB97M-V in C-PCM": 142.3}, "energy_without_thermal_terms_by_ωB97M-V_kJ_per_mol": 84.6, "centre": "Si2", "centre's_charge": -0.15, "centre's_neighbours": [{"atoms": "Si2–Si5", "group": "SiH₃(O), which leaves", "length_ang": 2.449, "bond_order": 0.76, "charge": 0.54}, {"atoms": "Si2–Si1", "group": "SiH₃", "length_ang": 2.348, "bond_order": 0.98, "charge": 0.42, "angle_from_the_leaving_atom": 105}, {"atoms": "Si2–Si3", "group": "SiH₃", "length_ang": 2.355, "bond_order": 0.96, "charge": 0.43, "angle_from_the_leaving_atom": 96}, {"atoms": "Si2–Si4", "group": "SiH₃", "length_ang": 2.343, "bond_order": 0.98, "charge": 0.44, "angle_from_the_leaving_atom": 126}, {"atoms": "Si2–O6", "group": "OH(O)(Si)", "length_ang": 2.587, "bond_order": 0.16, "charge": -0.39, "hydrogen_bonds_accepted": 0, "angle_from_the_leaving_atom": 51}], "other_changing_bonds": [{"atoms": "Si5–O6", "length_ang": 2.169, "bond_order": 0.25}, {"atoms": "O6–O7", "length_ang": 1.685, "bond_order": 0.72}, {"atoms": "O6–H24", "length_ang": 1.043, "bond_order": 0.64}, {"atoms": "O10–H24", "length_ang": 1.533, "bond_order": 0.2}]}], "net_reaction": {"about": "That bond's reaction with the neutral reagent, between separate molecules in the continuum with no explicit water, each at 1 mol/L but for water, which is pure. The path's own products may differ from these, as by taking up water. Against eight measured equilibria, ωB97M-V's net reactions are 28 kJ/mol (109%) too favourable for the four in which HF replaces a borate's OH, and 6 (47%) off on average for the rest.", "smiles": "OO + [SiH3][Si]([SiH3])([SiH3])[SiH3] >> O + [SiH3]O[Si]([SiH3])([SiH3])[SiH3]", "free_energy_at_25_C_kJ_per_mol": {"ωB97M-V": -464.9, "PBE0-D3(BJ)": -438.6, "r²SCAN-D4": -451.6, "LC-ωPBE-D3(BJ)": -453.8, "CCSD(T)": -471.8, "ωB97M-V in C-PCM": -466.9}, "energy_without_thermal_terms_by_ωB97M-V_kJ_per_mol": -478.3}, "other_saddles_or_held_points": {"about": "These are the structures' own B3LYP-D4 energies, with no thermal terms, above the reactants' complex. None is on the paths above.", "list": [{"between": ["the products' complex", "an adduct"], "is_a_saddle": true, "energy_kJ_per_mol": 141.0, "changing_bonds_ang": ["Si–Si 2.42", "Si–O 1.85", "Si–O 2.60", "O–O 1.62"]}]}, "starts_in_the_search": 18642, "doubts": ["Some of these results are doubtful; see the notes after them."], "series": ["Si–SiH₃, with H or SiH₃ on the centre, in which what changes is the number of SiH₃ groups on the centre", "Si–SiH₃, with OH or SiH₃ on the centre, in which what changes is the number of SiH₃ groups on the centre", "Si–SiH₃, with F or SiH₃ on the centre, in which what changes is the number of SiH₃ groups on the centre", "Si–SiH₃, with SiH₃ or OSiH₃ on the centre, in which what changes is the number of OSiH₃ groups on the centre", "Si(SiH₃)₃–SiH₃ with each etchant"], "structures_ang": {"the separate cluster": ["Si -1.645 -0.179 1.660", "Si 0.002 0.001 0.002", "Si -0.176 2.089 -1.051", "Si 2.125 -0.210 0.975", "Si -0.302 -1.699 -1.583", "H -1.563 -1.501 2.335", "H -2.999 -0.040 1.061", "H -1.471 0.885 2.684", "H 0.858 2.225 -2.111", "H 0.011 3.185 -0.065", "H -1.516 2.241 -1.677", "H 2.344 0.861 1.983", "H 2.256 -1.527 1.652", "H 3.184 -0.105 -0.063", "H -1.643 -1.584 -2.216", "H 0.732 -1.605 -2.648", "H -0.197 -3.035 -0.939"], "the reactants' complex": ["Si 0.390 -1.949 0.850", "Si 2.249 -0.532 0.616", "Si 4.109 -1.691 1.450", "Si 2.664 -0.051 -1.645", "Si 1.987 1.409 1.913", "O -2.770 -1.268 -1.842", "O -1.727 -0.589 -2.554", "Cl -0.417 1.493 -0.691", "O -2.519 0.875 1.540", "O -3.236 2.655 -1.551", "O -4.103 0.531 -0.424", "H -0.333 -2.130 -0.435", "H -0.566 -1.420 1.858", "H 0.826 -3.297 1.309", "H 3.918 -2.052 2.882", "H 5.344 -0.865 1.349", "H 4.339 -2.950 0.688", "H 2.848 1.406 -1.869", "H 3.926 -0.727 -2.064", "H 1.581 -0.550 -2.528", "H 0.631 1.499 2.510", "H 2.261 2.639 1.127", "H 2.965 1.376 3.039", "H -2.297 -1.945 -1.319", "H -1.351 0.054 -1.888", "H -3.874 1.398 -0.935", "H -1.725 1.061 0.981", "H -2.295 0.074 2.042", "H -2.283 2.459 -1.388", "H -3.332 2.685 -2.516", "H -3.662 -0.205 -0.950", "H -3.546 0.609 0.446"], "saddle 1": ["Si -3.127 0.762 0.659", "Si -1.694 -0.695 -0.486", "Si -3.050 -2.279 -1.566", "Si -0.535 0.485 -2.143", "Si -0.558 -2.075 1.152", "O 2.286 -1.105 0.916", "O 0.781 -0.847 0.493", "Cl 2.658 0.446 3.466", "O 2.350 2.775 -0.265", "O 0.815 1.556 1.427", "O 3.445 0.288 -0.787", "H -4.163 1.331 -0.246", "H -3.825 0.040 1.758", "H -2.371 1.894 1.257", "H -3.717 -1.687 -2.758", "H -4.107 -2.787 -0.652", "H -2.242 -3.441 -2.026", "H -1.458 0.945 -3.218", "H 0.138 1.687 -1.587", "H 0.499 -0.378 -2.774", "H -0.275 -1.661 2.556", "H -1.882 -2.803 1.425", "H 0.242 -3.241 0.687", "H 2.417 -0.639 1.813", "H 1.409 1.349 2.225", "H 1.872 3.197 -0.999", "H 2.939 3.458 0.096", "H 3.194 0.005 -1.682", "H 1.383 2.100 0.778", "H 0.674 0.635 0.989", "H 3.097 1.207 -0.691", "H 2.802 -0.520 0.182"], "the products' complex": ["Si 0.458 3.374 1.731", "Si 0.304 1.776 0.012", "Si 0.812 2.832 -2.027", "Si 1.876 0.076 0.452", "Si -2.584 1.173 -0.960", "O -1.363 -2.592 0.323", "O -1.273 1.199 0.060", "Cl -0.256 -1.283 -2.103", "O -1.636 -0.724 2.059", "O 1.896 -3.452 -1.376", "O 0.564 -4.154 0.872", "H 1.831 3.944 1.770", "H 0.171 2.751 3.052", "H -0.510 4.486 1.524", "H -0.141 3.936 -2.320", "H 2.172 3.417 -1.870", "H 0.828 1.896 -3.179", "H 2.851 0.617 1.443", "H 1.235 -1.117 1.055", "H 2.646 -0.319 -0.753", "H -3.210 -0.164 -0.907", "H -3.556 2.185 -0.478", "H -2.163 1.523 -2.335", "H 1.286 -2.733 -1.670", "H -1.553 0.068 1.483", "H -0.596 -3.230 0.615", "H -2.523 -0.672 2.448", "H -1.493 -1.874 1.048", "H -1.029 -2.117 -0.513", "H 2.744 -3.007 -1.218", "H 1.051 -3.871 1.661", "H 1.158 -3.942 0.101"], "saddle 2": ["Si 3.251 -0.115 -0.705", "Si 1.646 0.255 0.968", "Si 2.644 1.304 2.825", "Si 0.746 -1.761 1.753", "Si 0.381 2.208 0.204", "O -0.866 0.441 0.373", "O -2.544 0.295 0.322", "Cl -3.019 -1.543 -3.262", "O -2.961 -2.156 -0.192", "O -0.351 -0.712 -1.871", "O -3.137 1.283 -1.939", "H 3.666 1.176 -1.313", "H 2.703 -0.997 -1.766", "H 4.444 -0.772 -0.108", "H 1.599 1.795 3.759", "H 3.481 2.450 2.387", "H 3.499 0.318 3.536", "H 1.836 -2.607 2.308", "H 0.071 -2.514 0.666", "H -0.232 -1.480 2.835", "H -0.479 2.817 1.243", "H -0.152 2.337 -1.170", "H 1.625 3.055 0.180", "H -0.668 -0.063 -0.519", "H -2.778 0.752 -0.585", "H -3.017 -2.109 -1.179", "H -2.685 -0.728 0.169", "H -2.171 -2.692 -0.008", "H -1.173 -0.989 -2.346", "H 0.180 -1.521 -1.795", "H -2.398 1.813 -2.282", "H -3.142 0.459 -2.488"]}, "notes_on_the_results": {"doubts": ["By r²SCAN-D4, saddle 2 is lower than saddle 1, so its own lowest path would cross that one."]}, "run_times": ["search by a learned potential (OrbMol-v2) plus a model of solvation, 4 runs (32 atoms): 355 to 825 s each on 32 vCPUs (AMD EPYC, Intel Xeon).", "convergence of saddles, with the descents to their ends, by B3LYP-D4 in C-PCM water, in PySCF, 4 runs (32 atoms): 1,120 to 2,000 s each on 16 vCPUs (AMD EPYC, Intel Xeon).", "relaxation of the lowest candidates by B3LYP-D4 in C-PCM water, in PySCF, 3 runs (32 atoms): 284 to 716 s each on 16 vCPUs (AMD EPYC).", "vibrations by B3LYP-D4 in C-PCM water, in PySCF, 4 runs (32 atoms): 676 to 1,392 s each on 32 vCPUs (AMD EPYC, Intel Xeon).", "def2-TZVPD single points in PySCF, in four functionals in SMD water, and in ωB97M-V also in C-PCM and a vacuum, 5 runs (32 atoms): 682 to 1,333 s each on 8 vCPUs (AMD EPYC, Intel Xeon).", "search by a learned potential (OrbMol-v2) plus a model of solvation, 5 runs (15 to 18 atoms): 20 to 351 s each on 16 vCPUs (AMD EPYC, Intel Xeon).", "relaxation of the lowest candidates by B3LYP-D4 in C-PCM water, in PySCF, 2 runs (17 to 18 atoms): 21 to 213 s each on 8 vCPUs (AMD EPYC).", "vibrations by B3LYP-D4 in C-PCM water, in PySCF, 2 runs (17 to 18 atoms): 272 to 277 s each on 16 vCPUs (AMD EPYC).", "relaxation of the lowest candidates by B3LYP-D4 in C-PCM water, in PySCF, 4 runs (3 to 15 atoms): 17 to 277 s each on 4 vCPUs (AMD EPYC, Intel Xeon).", "vibrations by B3LYP-D4 in C-PCM water, in PySCF, 4 runs (3 to 15 atoms): 7 to 371 s each on 4 vCPUs (AMD EPYC, Intel Xeon).", "def2-TZVPD single points in PySCF, in four functionals in SMD water, and in ωB97M-V also in C-PCM and a vacuum, 6 runs (3 to 18 atoms): 18 to 194 s each on 4 vCPUs (AMD EPYC, Intel Xeon).", "search by a learned potential (OrbMol-v2) plus a model of solvation, 2 runs (3 to 4 atoms): 10 to 60 s each on 4 vCPUs (AMD EPYC)."]}